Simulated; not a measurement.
{"formula": "Ta4NbIn", "space_group": "C2/m", "property": "orbital make-up of the electronic states", "method": {"name": "r²SCAN, with Löwdin's projections of the states", "program": "our DFT code", "known_error": "In our tests on 61 crystals, our DFT code and VASP agreed within 0.05 eV on a centre and 1 point on a share nine times in ten, but another choice of orbitals often changes a share by 10 to 60% of itself, and typically moves a centre by 0.1 eV, or by 0.3 for an early metal's d and 0.7 for a metal's p."}, "notes": ["Our DFT code projects the states on free atoms' orbitals, made orthogonal by Löwdin's method, and our own script averages over energy, so counts and shares are approximate.", "A shell's centre is the mean energy of the middle 80% of its filled states, over all its element's atoms, and its marks are the means around their 10% and 90% points. Its count includes its share of the bonds, so a formally empty shell has one too.", "Energies are from the Fermi level, and states are counted down to −17 eV. A shell may have gaps between its marks, so its centre is a mean and needn't be a level. Weight in a distant band can pull a mark far out, and the centre too.", "Densities of states are of both spins, and are converged to about 5%, except beside narrow peaks and in dips. Those at the Fermi level are averaged over about 0.1 eV, so beside a steep edge they take in its tail.", "The rest of the states lies in shells that aren't named, such as most elements' outer s, or in no orbital, as between the atoms. Most metals' empty p shells aren't projected on, so their neighbours' counts and shares take in part of that weight.", "These states are calculated without spin–orbit coupling, which would split In 5p and Ta 5d."], "values": {"filled_shells": {"Ta 5d": {"electrons_per_atom": 3.9, "centre_eV": -2.07, "lower_mark_eV": -4.1, "upper_mark_eV": -0.6}, "Nb 4d": {"electrons_per_atom": 4.4, "centre_eV": -1.92, "lower_mark_eV": -3.9, "upper_mark_eV": -0.5}, "In 5s": {"electrons_per_atom": 1.1, "centre_eV": -6.78, "lower_mark_eV": -8.5, "upper_mark_eV": -3.2}, "In 5p": {"electrons_per_atom": 2.5, "centre_eV": -3.02, "lower_mark_eV": -6.0, "upper_mark_eV": -0.8}}, "states_at_the_fermi_level_per_eV_per_atom": 0.69, "mean_states_per_eV_per_atom_in_ranges_from_the_fermi_level": {"−1.5 to 0 eV": 0.98, "−0.3 to 0 eV": 0.63, "0 to 0.3 eV": 0.75, "0 to 1.5 eV": 0.74}, "shares_at_the_fermi_level_percent": {"Ta 5d": 73, "Nb 4d": 13, "In 5p": 5, "In 5s": 1, "the rest": 9}, "states_at_the_fermi_level_per_eV_per_atom_of_its_element": {"Ta 5d": 0.75, "Nb 4d": 0.53, "In 5s": 0.025, "In 5p": 0.19}}, "structure": {"cell": {"a": 10.498, "b": 3.526, "c": 6.313, "beta": 107.2}, "sites": [["Ta", "4i", 0.3288, 0, 0.6774], ["Ta", "4i", 0.3344, 0, 0.158], ["Nb", "2a", 0, 0, 0], ["In", "2c", 0, 0, 0.5]], "relaxed_in": "r²SCAN", "starting_structure": "a calculated one from the Alexandria database"}, "ground_state": {"method": "r²SCAN", "program": "our DFT code", "energy_above_hull_meV_per_atom": 63, "magnetic_order": "none"}, "notes_on_the_results": {"notes": ["Within 1.5 eV of the Fermi level the density of states, per eV and atom and averaged over about 0.1 eV, is highest (1.48) at −1.35 eV. It stays above half of that from −2.48 to −0.33 eV, which reaches beyond those 1.5 eV. Within 1.5 eV of the Fermi level it is lowest (0.42) at the upper end of that range."]}, "run_times": {"this_property": ["Our DFT code, r²SCAN single point with density of states (6 atoms, 726 k-points, 4,400-point k-mesh for the density of states): 36 s on 16 vCPUs (Intel Xeon)."]}}